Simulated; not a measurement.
{"formula": "BeZnSi2As4", "space_group": "I-4", "property": "Seebeck coefficient against doping and temperature", "of": {"carriers": "electrons"}, "method": {"name": "Boltzmann equation at a constant relaxation time, on HSE06's bands with spin–orbit coupling, as our own script fitted them to its levels and r²SCAN's", "program": "The DFT code and BoltzTraP2 26.3.1"}, "notes": ["BoltzTraP2 interpolated the bands from 460 k-points that symmetry leaves distinct, and misses further points near the edges by about 2 meV.", "Each mass is that of one parabolic band with as many electrons and the same conductivity or Seebeck coefficient.", "The values without an axis are for grains of all orientations side by side.", "While one sign of carrier conducts, the coefficient depends on how the relaxation time changes with energy, and not on its length. The second set of values has scattering in proportion to the density of states, which in doped crystals missed measurements by more, nearly always falling short, and sometimes had the wrong sign.", "Doping only moves the Fermi level in the static crystal's bands, which is crude at 10²¹ per cm³. Phonon drag and polarons are left out, and whether the crystal can be so doped or so heated isn't calculated.", "The remaining notes are on the crystal's structure and ground state.", "The gap in r²SCAN is typically 20 to 30% too narrow, by our tests."], "caution": "Some of these results are doubtful; see the notes after them.", "structure": {"cell": {"a": 5.464, "c": 10.814}, "sites": [["Be", "2a", 0, 0, 0], ["Zn", "2c", 0, 0.5, 0.25], ["Si", "2b", 0, 0, 0.5], ["Si", "2d", 0, 0.5, 0.75], ["As", "8g", 0.2374, 0.248, 0.8802]], "relaxed_in": "r²SCAN", "starting_structure": "a calculated one from the Open Quantum Materials Database"}, "values": {"net_doping_per_cm3": [1e+18, 1e+19, 1e+20, 1e+21], "seebeck_coefficient_microvolt_per_K": {"300 K": [-499, -303, -127, -37], "600 K": [-592, -395, -207, -74], "900 K": [-652, -454, -262, -110]}, "seebeck_coefficient_with_scattering_by_density_of_states_microvolt_per_K": {"300 K": [-441, -249, -88, -14], "600 K": [-536, -339, -155, -32], "900 K": [-590, -392, -202, -52]}, "seebeck_coefficient_by_axis_microvolt_per_K": {"a": {"300 K": [-496, -301, -125, -40], "600 K": [-592, -395, -207, -79], "900 K": [-655, -457, -266, -116]}, "c": {"300 K": [-503, -308, -131, -31], "600 K": [-593, -395, -205, -64], "900 K": [-646, -448, -255, -97]}}, "conductivity_over_relaxation_time_1e18_per_ohm_m_s": {"300 K": [0.082, 0.81, 7.6, 60], "600 K": [0.074, 0.74, 7.1, 59], "900 K": [0.068, 0.68, 6.7, 58]}, "conductivity_over_relaxation_time_by_axis_1e18_per_ohm_m_s": {"a": {"300 K": [0.082, 0.81, 7.5, 61], "600 K": [0.073, 0.73, 7.0, 61], "900 K": [0.068, 0.68, 6.6, 60]}, "c": {"300 K": [0.082, 0.81, 7.9, 59], "600 K": [0.075, 0.75, 7.3, 57], "900 K": [0.069, 0.69, 6.7, 54]}}, "undoped_seebeck_coefficient_microvolt_per_K": {"900 K": -103}, "undoped_seebeck_coefficient_with_scattering_by_density_of_states_microvolt_per_K": {"900 K": 47}, "undoped_seebeck_coefficient_by_axis_microvolt_per_K": {"a": {"900 K": -103}, "c": {"900 K": -102}}, "undoped_conductivity_over_relaxation_time_1e18_per_ohm_m_s": {"900 K": 0.00037}, "undoped_conductivity_over_relaxation_time_by_axis_1e18_per_ohm_m_s": {"a": {"900 K": 0.00037}, "c": {"900 K": 0.00037}}, "undoped_carriers_of_each_sign_per_cm3": {"900 K": 3000000000000000.0}, "fermi_level_above_the_conduction_band_bottom_eV": {"300 K": [-0.08, -0.02, 0.07, 0.3], "600 K": [-0.23, -0.1, 0.03, 0.29], "900 K": [-0.39, -0.21, -0.02, 0.27]}, "conductivity_mass_in_electron_masses": {"300 K": [0.34, 0.35, 0.37, 0.47], "600 K": [0.38, 0.38, 0.4, 0.47], "900 K": [0.41, 0.41, 0.42, 0.49]}, "seebeck_mass_in_electron_masses": {"300 K": [1.0, 1.0, 1.0, 1.2], "600 K": [1.1, 1.1, 1.1, 1.3], "900 K": [1.1, 1.1, 1.2, 1.3]}, "highest_power_factor_over_relaxation_time_1e10_W_per_m_K2_s": {"300 K": 12, "600 K": 35, "900 K": 70}, "doping_at_that_power_factor_per_cm3": {"300 K": 8e+19, "600 K": 3e+20, "900 K": 1e+21}, "seebeck_coefficient_at_that_power_factor_microvolt_per_K": {"300 K": -145, "600 K": -126, "900 K": -110}, "gap_of_these_bands_eV": 1.65}, "ground_state": {"method": "r²SCAN", "program": "dft", "energy_above_hull_meV_per_atom": 10, "magnetic_order": "none"}, "notes_on_the_results": {"notes": ["The bands are r²SCAN's, corrected by a fit to HSE06's own levels at 46 k-points. Near the edges the fit misses a point that is left out of it by about 2 meV, on average.", "The bands have a gap of 1.65 eV, against a gap of 1.32 eV in r²SCAN with spin–orbit coupling.", "Within 0.3 eV of their bottom, the conduction bands have minima at a point near k = (0.11, 0, 1) (4 valleys), at Γ (one valley, 0.01 eV higher) and at the zone-boundary point k = (0, 0, 1) (one valley, 0.17 eV higher). Here k is in the reciprocal axes of the conventional cell. Valleys with a barrier of under 15 meV between them count as one.", "The undoped values hang on the gap, and the coefficient above all on the assumption that electrons and holes have the same relaxation time. At 900 K the two sets disagree even in its sign, so the bands alone don't settle it. At 900 K they hold only for a perfect crystal, since a real one's defects can outnumber so few carriers. At 900 K the coefficient can be tens of μV/K off, since the sums count no state over 18 kT from the Fermi level. At 300 and 600 K the gap is too wide for the sums to give them.", "The highest power factor is sought among the dopings of 10¹⁷ to 10²¹ per cm³ that give the coefficient the carriers' own sign, and leave the Fermi level within 0.5 eV of the gap. At 900 K it is still rising at one of those limits."], "on_the_method": {"known_error": "In our only tests with gaps over 1 eV in r²SCAN, on three oxides and TiCoSb, whose gaps reach 2.2 eV, it fell short of all 14 measured coefficients, typically by a third."}}, "run_times": {"this_property": ["r²SCAN+SOC single point with band energies, 6 runs (8 atoms, 75 k-points): from 14 s (bands at 39 k-points) to 33 s (bands at 127 k-points) on 16 vCPUs (AMD EPYC), summing to 2.4 min.", "r²SCAN+SOC single point with band energies, 2 runs (8 atoms, 75 k-points): 19 s (bands at 8 k-points) and 23 s (bands at 2 k-points) on 4 vCPUs (AMD EPYC).", "Gaussian-process model of a hybrid's correction to the bands, 3 runs: 3 to 4 s each on 4 vCPUs (AMD EPYC), summing to 11 s.", "HSE06+SOC single point with band energies, 2 runs (8 atoms, 32 k-points, light settings): 3.5 min (bands at 21 k-points) and 5.7 min (bands at 17 k-points) on 16 vCPUs.", "BoltzTraP2, band interpolation and Boltzmann transport (8 atoms, 16 bands, 460 irreducible k-points): 36 s on 4 vCPUs (AMD EPYC).", "BoltzTraP2, band interpolation and search for valleys (8 atoms, 16 bands, 460 irreducible k-points): 37 s on 4 vCPUs (AMD EPYC).", "Together these used 3.2 vCPU-hours."]}}